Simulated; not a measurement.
{"formula": "V(CN2)F", "space_group": "Cmcm", "property": "effective masses", "method": {"name": "r²SCAN+rVV10 without spin–orbit coupling or phonons, as the bare bands' conductivity masses, averaged over each edge's carriers at 300 K", "program": "The DFT code and BoltzTraP2 26.3.1", "known_error": "We have no test on magnets or on bands as narrow as its holes', whose masses depend strongly on the functional, and whose real carriers often hop as small polarons."}, "notes": ["The layers lie in the ac plane.", "A carrier's mass is the harmonic mean over directions.", "The distance to the next band is the least at one k-point, among the states within 0.1 eV of the edge.", "The masses are averaged over magnetic domains.", "The moments are held in their order, which a real crystal may have lost at 300 K. Another order, even of nearly the same energy, can halve or double a heavy mass.", "The remaining notes are on the crystal's structure and ground state.", "Without a U, the gap in r²SCAN+rVV10 of a compound with moments on an open d shell can be several times too narrow.", "r²SCAN+rVV10 can choose the wrong magnetic order, or give one to a crystal that really has none."], "caution": "Some of these results are doubtful; see the notes after them.", "values": {"electron_mass_mₑ": 2.6, "electron_masses_by_direction_mₑ": {"along c": 1.4, "along a": 3.3, "along b": 7.6}, "electron_mass_within_layers_mₑ": 1.9, "electron_density_of_states_mass_mₑ": 5.2, "effective_density_of_conduction_states_at_300_K_per_cm3": 3e+20, "distance_to_the_next_conduction_band_of_its_spin_eV": 0.2, "hole_mass_mₑ": 3.1, "hole_masses_by_direction_mₑ": {"along a": 2.3, "along c": 2.7, "along b": 7.2}, "hole_mass_within_layers_mₑ": 2.5, "hole_density_of_states_mass_mₑ": 3.2, "effective_density_of_valence_states_at_300_K_per_cm3": 1.4e+20, "distance_to_the_next_valence_band_of_its_spin_eV": 0.18}, "structure": {"cell": {"a": 2.829, "b": 9.47, "c": 7.935}, "sites": [["V", "4c", 0, 0.3112, 0.25], ["C", "4a", 0, 0, 0], ["N", "8f", 0, 0.1067, 0.5856], ["F", "4c", 0, 0.6612, 0.25]], "relaxed_in": "r²SCAN+rVV10", "starting_structure": "a calculated one from the Alexandria database"}, "ground_state": {"method": "r²SCAN+rVV10", "program": "dft", "energy_above_hull_meV_per_atom": 245, "magnetic_order": "antiferromagnetic"}, "notes_on_the_results": {"notes": ["The gap of these bands, 0.82 eV, is well under HSE06's, 2.76, but HSE06 can overstate the gaps of such compounds, so either may be the nearer.", "The magnetic cell is twice as large as the crystal's primitive cell. That folds the bands, so the next band can be the same one, brought from another wavevector."]}, "run_times": {"this_property": ["r²SCAN+rVV10 single point with band energies, 6 runs (20 atoms, 180 k-points, spin-polarised): from 11 s (bands at 1 k-point) to 35 s (bands at 320 k-points) on 16 vCPUs, summing to 2.6 min.", "BoltzTraP2, band interpolation and Boltzmann transport (20 atoms, 10 bands, 475 irreducible k-points): 11 s on 4 vCPUs (AMD EPYC).", "Together these used 42 vCPU-minutes."]}}